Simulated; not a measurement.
{"formula": "CeCu2Si2", "space_group": "I4/mmm", "property": "relaxed structure and ground state", "method": {"name": "B3LYP", "program": "dft", "in_general": "The crystal is relaxed with density functional theory in a plane-wave PAW code, using B3LYP, a hybrid functional that was fitted to molecules, with a fifth of exact exchange, with spin. DFT starts from a learned potential's guess (PET-MAD or PET-OMat) where that lies near the starting structure, and from the starting structure too where the guess goes far. A few collinear magnetic orders are tried wherever a moment survives, and the relaxation keeps the starting symmetry unless such an order lowers it. All this is at 0 K, for perfectly ordered crystals, without zero-point energy, spin–orbit coupling, a Hubbard U or long-range dispersion forces. Here r²SCAN relaxes each crystal first and searches its magnetic orders. B3LYP then relaxes it again on a coarser k-mesh, and its energy is corrected to the usual mesh by the change that r²SCAN shows between the two. In HSE06, where we tested it, that leaves an error of about 2 meV per atom in an insulator, and up to 20 in a metal. Where both functionals give a crystal no moments and a gap of over 0.15 eV, and r²SCAN shows that the coarser mesh displaces its structure, that is corrected in the same way.", "caveats": ["Elemental Ce has several states of the f electrons in B3LYP, and we haven't checked that the lowest is found. So a formation energy is less sure than usual."]}, "notes": ["Ce's 4f electrons are in the valence. Functionals often place such levels poorly, and we haven't tested B3LYP on them.", "B3LYP began from r²SCAN's result, and ran on a coarser k-mesh. Its energy is corrected to the usual mesh by the change that r²SCAN shows between the two, which in a metal leaves it uncertain by 5 to 20 meV per atom.", "Elemental Ce has several states of the f electrons in B3LYP, and we haven't checked that the lowest is found. So a formation energy is less sure than usual."], "values": {"volume_Å3_per_atom": 17.5, "density_g_per_cm3": 6.14, "formation_energy_eV_per_atom": -0.546, "band_gap_eV": 0.0, "magnetic_order": "ferromagnetic", "net_spin_moment_μB_per_formula_unit": 1.01, "largest_atomic_spin_moment_μB": 0.98}, "structure": {"cell": {"a": 4.173, "c": 10.049}, "sites": [["Ce", "2a", 0, 0, 0], ["Cu", "4d", 0, 0.5, 0.25], ["Si", "4e", 0, 0, 0.3797]], "relaxed_in": "B3LYP", "starting_structure": "a measured one from the Crystallography Open Database", "before_relaxation": {"space_group": "I4/mmm", "cell": {"a": 4.092, "c": 9.91}, "sites": [["Ce", "2a", 0, 0, 0], ["Cu", "4d", 0, 0.5, 0.25], ["Si", "4e", 0, 0, 0.3794]]}}, "measured": ["Measured at 198 K: a = 4.092 Å and c = 9.910 Å (Cao et al., Crystal Growth & Design, 2011; COD 4500157). The relaxed volume is 5.5% larger. In the measured cell, the relaxed fractional coordinates put every atom within 0.01 Å of its measured place."], "notes_on_the_results": {"notes": ["Relaxed CeCu₂Si₂: space group I4/mmm, 5 atoms in the primitive cell, 17.50 Å³ per atom, 6.14 g/cm³", "Neighbours: Ce has 8 Si at 3.19 Å and 8 Cu at 3.27 Å [2 more Si at 3.82 Å]. Cu has 4 Si at 2.46 Å, 4 Cu at 2.95 Å and 4 Ce at 3.27 Å. Si has 1 Si at 2.42 Å, 4 Cu at 2.46 Å and 4 Ce at 3.19 Å [1 more Ce at 3.82 Å].", "Formation energy: −0.546 eV per atom, from double hcp Ce (space group P6_3/mmc, ferromagnetic in the lowest state that our search found in B3LYP; B3LYP puts this form 18 meV per atom lower than fcc Ce), fcc Cu (space group Fm-3m) and Si (space group Fd-3m).", "Magnetism: ferromagnetic, with a net moment of 1.01 μB per formula unit (μ₀M = 0.135 T). The moments within atomic spheres, whose radii are about 0.4 of each atom's shortest bond and so grow with it, are Ce 0.98 μB. r²SCAN searched the magnetic orders from five collinear starts, and its best with opposed spins was then relaxed in B3LYP too. In B3LYP that lies 82 meV per Ce above parallel spins, give or take 100 on these k-meshes, which is too little to rank them. In r²SCAN itself, the best order with opposed spins lies 9.5 meV per Ce below parallel spins.", "r²SCAN had relaxed the crystal to 16.40 Å³ per atom.", "Band gap (B3LYP): none, so it is a metal."]}, "run_times": {"this_calculation": ["r²SCAN single point, 12 runs: from 13 s (5 atoms, 400 k-points, light settings) to 5.2 min (10 atoms, 108 k-points, spin-polarised) on 4 vCPUs, summing to 12 min.", "r²SCAN single point, 5 runs (10 atoms, spin-polarised): from 13 s (256 k-points, light settings) to 12 min (576 k-points) on 16 vCPUs, summing to 20 min.", "r²SCAN relaxation (5 atoms, 512 k-points, spin-polarised, 7 steps): 2.4 min on 4 vCPUs (Intel Xeon).", "r²SCAN relaxation, 3 runs (spin-polarised): from 22 s (5 atoms, 1,125 k-points, 3 steps) to 7.2 min (10 atoms, 240 k-points, 4 steps) on 16 vCPUs, summing to 8.8 min.", "B3LYP single point, 4 runs (spin-polarised): from 50 s (5 atoms, 6×6×6 k-mesh) to 23 min (10 atoms, 108 k-points) on 16 vCPUs, summing to 33 min.", "PBEsol+U single point, 4 runs (spin-polarised): from 3 s (5 atoms, 32 k-points) to 19 s (10 atoms, 25 k-points) on 4 vCPUs (AMD EPYC), summing to 37 s.", "PBEsol+U search for the lowest filling of the orbitals, 2 runs (spin-polarised, light settings): 5 s (5 atoms, 32 k-points) and 20 s (10 atoms, 25 k-points) on 4 vCPUs (AMD EPYC).", "B3LYP relaxation, 2 runs (spin-polarised, 6 steps): 7.7 min (5 atoms, 6×6×6 k-mesh) and 35 min (10 atoms, 108 k-points) on 16 vCPUs (AMD EPYC).", "Together these used 29 vCPU-hours."]}}